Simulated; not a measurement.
{"formula": "Zr4BiSbP2", "space_group": "P-6m2", "property": "Mössbauer parameters", "of": {"nucleus": "121Sb"}, "method": {"name": "r²SCAN", "program": "dft", "known_error": "In our tests its isomer shifts missed 16 measured ones by 0.5 mm/s on average, and its quadrupole couplings missed 83 measured ones of various elements, three of them Sb's, by 10% in the median."}, "notes": ["The parameters are for atoms at rest. Velocities are for the γ ray of 37.13 keV. The coupling is eQVzz, for the ground level's tabulated quadrupole moment Q of −543 mb (Stone, IAEA, INDC(NDS)-0833, 2021).", "The isomer shift is against InSb, from the density at the nucleus by a straight line that is fitted to the measured shifts of 16 sites. In our tests that line put InSb itself at +0.47 mm/s, and not at zero. How well it ranks similar crystals hasn't been tested.", "Spin–orbit coupling is left out, which can move the gradients at and beside Bi and Sb. In our tests it moved some heavy elements' by next to nothing, and Bi's in Bi₂Se₃ by over half."], "values": {"sites": {"Sb": {"isomer_shift_mm_per_s": 1.3, "quadrupole_coupling_mm_per_s": 2.27, "Vzz_1e21_V_per_m2": -5.17, "asymmetry": 0, "Vzz_axis": "along c"}}}, "structure": {"cell": {"a": 3.855, "c": 13.456}, "sites": [["Zr", "2g", 0, 0, 0.3546], ["Zr", "2h", "1/3", "2/3", 0.1529], ["Bi", "1a", 0, 0, 0], ["Sb", "1d", "1/3", "2/3", 0.5], ["P", "2i", "2/3", "1/3", 0.253]], "relaxed_in": "r²SCAN", "starting_structure": "a calculated one from the Open Quantum Materials Database"}, "ground_state": {"method": "r²SCAN", "program": "dft", "energy_above_hull_meV_per_atom": 0, "magnetic_order": "none"}, "notes_on_the_results": {"notes": ["By Löwdin's projections, Sb's valence shell holds 1.55 s and 3.74 p electrons, of which the p orbital along the axis of Vzz holds 1.29 electrons, and the two across it 1.23 each on average. These counts move charge from anions to cations, so they compare only between sites with like neighbours, and to about 0.03 electron. In our tests an imbalance of under 0.2 electron followed the gradient poorly. In a few test crystals an s electron was worth about −19 mm/s of shift, and a p electron +1."]}, "run_times": {"this_property": ["r²SCAN single point with electric field gradients (8 atoms, 2,646 k-points): 15 s on 16 vCPUs (AMD EPYC).", "r²SCAN single point with electric field gradients (8 atoms, 1,445 k-points): 24 s on 4 vCPUs (AMD EPYC).", "r²SCAN single point (8 atoms, 676 k-points): 22 s on 4 vCPUs (AMD EPYC).", "Together these used 7.1 vCPU-minutes."]}}